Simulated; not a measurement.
{"formula": "TiV3N4", "space_group": "Pm-3m", "property": "plasma frequency and Fermi velocity", "method": {"name": "r²SCAN", "program": "The DFT code and BoltzTraP2 26.3.1", "known_error": "In our tests on 28 metals, its plasma frequencies missed the measured ones by 13% in the median and were mostly too high, most of all in the magnets Fe and FeSn, at 1.7 and 2.6 times the measured."}, "notes": ["BoltzTraP2 interpolated the bands from 146 irreducible k-points. The sums over the Fermi surface are at 300 K, without spin–orbit coupling, averaged over magnetic domains. The plasma frequency is Drude's, unscreened. All electrons are taken to have one mean free path λ, which isn't calculated. Correlations that make electrons heavier are left out.", "These are the figures of the magnetic order that is given, and can change much with that order.", "The remaining notes are on the crystal's structure and ground state.", "r²SCAN can give a metal moments that are too large, or that the real one lacks, and can choose the wrong order."], "caution": "The crystal's structure or ground state is in some doubt; see the notes after the results.", "values": {"plasma_frequency_eV": 2.42, "rms_fermi_velocity_1e5_m_per_s": 2.0, "resistivity_times_mean_free_path_1e-16_ohm_m2": 19.0}, "structure": {"cell": {"a": 4.18}, "sites": [["Ti", "1a", 0, 0, 0], ["V", "3c", 0, 0.5, 0.5], ["N", "1b", 0.5, 0.5, 0.5], ["N", "3d", 0.5, 0, 0]], "relaxed_in": "r²SCAN", "starting_structure": "an ordered model of a disordered alloy, made by putting other elements into a structure from the Materials Project or the Crystallography Open Database and relaxing it with the learned potential PET-OMat"}, "ground_state": {"method": "r²SCAN", "program": "dft", "energy_above_hull_meV_per_atom": 70, "magnetic_order": "antiferromagnetic"}, "notes_on_the_results": {"notes": ["The remaining notes are on the crystal's structure and ground state.", "In its magnetic order, a distortion strains the crystal by up to 0.5%, which is averaged out in the structure that is given."]}, "run_times": {"this_property": ["r²SCAN single point with band energies, 3 runs (16 atoms, 676 k-points, spin-polarised): from 13 s (bands at 65 k-points) to 27 s (bands at 320 k-points) on 16 vCPUs (AMD EPYC), summing to 58 s.", "BoltzTraP2, band interpolation and Boltzmann transport, 2 runs (16 atoms, 18 bands): 5 s (65 irreducible k-points) and 5 s (146 irreducible k-points) on 4 vCPUs (AMD EPYC).", "Together these used 16 vCPU-minutes."]}}